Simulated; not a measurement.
{"formula": "LiNpO2(AsO4)", "space_group": "P-1", "property": "relaxed structure and formation energy", "method": {"name": "r²SCAN+U (U = 1 eV on Np)", "program": "dft", "known_error": "On 18 oxides and halides of Np and Pu in our tests, each left out of the fit of its elements' energies, it missed measured formation enthalpies by 0.04 eV per atom on average, but, partly against estimated enthalpies, it put some halides 0.05 to 0.27 too low."}, "notes": ["A learned potential took the relaxation's first steps, and DFT finished it. No distortion of lower symmetry was looked for, except any that an order of spins or orbitals brings, so the crystal may be unstable against one.", "The values with spin–orbit coupling rest on a further run, with no atom moved and the spins started along c. All the others leave it out.", "The hull is built from a list of measured and predicted phases of these elements, in the same method. Most of those were relaxed by a learned potential and then loosely by DFT, which in a few left the potential's cell as it was.", "The energies of the metals with a U, and of O₂, F₂ and Cl₂, each have a shift that is fitted to measured formation enthalpies.", "A label such as Np1 counts that element's sites, in the structure's order.", "The formation energy is relative to bcc Li, Np's fitted energy, black As (not its usual form) and O₂'s fitted energy.", "Our list of phases has no other structure of this formula, so none was compared.", "The moments on neptunium are the spins alone, without the orbital moment, which opposes the spin and is usually as large or larger. The real moments on neptunium, and their order, may be quite different, or they may vanish.", "Neptunium has no stable isotope, so this crystal is radioactive.", "The formation energy isn't corrected for spin–orbit coupling.", "In our tests on NpO₂ and PuO₂, the gap in r²SCAN+U was 0.9 to 1.4 eV too narrow (against the measured gaps in McCleskey et al., J. Appl. Phys. 113, 013515, 2013).", "With spin–orbit coupling a gap in r²SCAN+U is usually too narrow, so it needn't be nearer the real one than the gap without.", "r²SCAN+U can choose the wrong magnetic order, or give one to a crystal that really has none."], "caution": "Some of these results are doubtful; see the notes after them.", "structure": {"cell": {"a": 5.018, "b": 5.314, "c": 10.059, "alpha": 89.79, "beta": 82.8, "gamma": 74.94}, "sites": [["Li", "2i", 0.0473, 0.5575, 0.2301], ["Np", "1a", 0, 0, 0], ["Np", "1h", 0.5, 0.5, 0.5], ["As", "2i", 0.4193, 0.9795, 0.2575], ["O", "2i", 0.1802, 0.5072, 0.5995], ["O", "2i", 0.1925, 0.1697, 0.1633], ["O", "2i", 0.2371, 0.6955, 0.0164], ["O", "2i", 0.268, 0.1501, 0.8348], ["O", "2i", 0.2886, 0.7388, 0.3257], ["O", "2i", 0.4648, 0.1675, 0.3808]], "relaxed_in": "r²SCAN+U (U = 1 eV on Np)", "before_relaxation": {"source": "a guess, made by putting other elements into another crystal's structure, and relaxing or resizing it with learned potentials", "space_group": "P-1", "cell": {"a": 5.071, "b": 5.334, "c": 9.904, "alpha": 89.97, "beta": 82.74, "gamma": 75.82}, "sites": [["Li", "2i", 0.0504, 0.5589, 0.2265], ["Np", "1a", 0, 0, 0], ["Np", "1h", 0.5, 0.5, 0.5], ["As", "2i", 0.4163, 0.9817, 0.2584], ["O", "2i", 0.1811, 0.5171, 0.6063], ["O", "2i", 0.1961, 0.17, 0.1605], ["O", "2i", 0.2304, 0.6934, 0.0192], ["O", "2i", 0.2692, 0.1388, 0.8325], ["O", "2i", 0.2893, 0.7359, 0.3255], ["O", "2i", 0.4469, 0.1714, 0.3876]]}}, "values": {"formation_energy_eV_per_atom": -2.308, "energy_above_hull_meV_per_atom": 0, "band_gap_eV": 2.16, "gap_is_direct": true, "least_direct_gap_eV": 2.16, "density_g_per_cm3": 5.36, "volume_Å3_per_atom": 14.27, "magnetic_order": "ferromagnetic", "kind_of_order_is_decided_in_this_method": false, "net_moment_μB_per_formula_unit": 1.0, "band_gap_with_spin_orbit_eV": 1.87, "dimensions_of_bonding": 3, "is_polar": false, "nearest_neighbours_Å": {"As–O": 1.67, "Np–O": 1.76, "Li–O": 2.02}, "neighbours": {"Li": "5 O (4 at 2.02 to 2.08 and 1 at 2.43 Å) [distorted LiO₅ trigonal bipyramid]", "Np1 and Np2": "6 O (2 at 1.76 to 1.77 and 4 at 2.20 to 2.36 Å, the nearest two 180° apart) [NpO₆ octahedron, uneven bonds, angles 82 to 98°]", "As": "4 O (1 at 1.67, 1 at 1.69 and 2 at 1.70 Å) [AsO₄ tetrahedron]", "O1": "1 Np at 1.77 Å and 1 Li at 2.02 Å", "O2, O4 and O5": "1 As at 1.69 to 1.70 Å, 1 Li at 2.06 to 2.08 Å and 1 Np at 2.28 to 2.36 Å", "O3": "1 Np at 1.76 Å and 1 Li at 2.43 Å", "O6": "1 As at 1.67 Å and 1 Np at 2.20 Å"}, "shortest_distances_of_other_pairs_Å": {"Li–Np": 3.28}, "lowest_mixture_of_other_formulas": [{"formula": "LiAsO3", "space_group": "R-3", "share_of_atoms": 0.556, "formation_energy_eV_per_atom": -1.805, "structure_is_from": "the Materials Project"}, {"formula": "NpO3", "space_group": "I4/mcm", "share_of_atoms": 0.444, "formation_energy_eV_per_atom": -2.846, "structure_is_by_analogy": true}], "energy_above_that_mixture_meV_per_atom": -40}, "notes_on_the_results": {"notes": ["Another state ties with parallel spins, which are shown by convention.", "The lowest orders that were compared lie within 1 meV per magnetic atom of each other, so in this method the crystal would order only below about 10 K, if at all, unless other pairs of spins couple more strongly.", "Through its 5 O, Li shares an edge with 1 Np, and corners with 3 Np and 3 As. Through its 6 O, Np1 shares edges with 2 Li, and corners with 2 Li and 4 As. Through its 6 O, Np2 shares corners with 4 Li and 4 As. Through its 4 O, As shares corners with 3 Li and 4 Np.", "The magnetic order is undecided, since the lowest states are too close to rank with confidence.", "The gap depends on the order: in r²SCAN+U and on the same k-points, another state, with opposed spins and no net moment, has a gap that is 0.14 eV wider.", "Occupations of the f shells' natural orbitals, out of 1 for each spin, with U = 1 eV on Np: Np1, majority 1.00, 0.64, 0.28, 0.27, 0.12, 0.11, 0.03 and minority 0.61, 0.25, 0.24, 0.10, 0.09, 0.03, 0.00; Np2, majority 1.00, 0.62, 0.28, 0.27, 0.14, 0.09, 0.05 and minority 0.58, 0.25, 0.24, 0.11, 0.07, 0.06, 0.00. These 5f orbitals are found without spin–orbit coupling, which would mix them, so the real states are combinations of them.", "The electrons with a U may settle in several states, and this is the lowest that a search found in this cell.", "The band gap is direct, at the zone-boundary point k = (0, 0.5, −0.5). Both edges of the gap belong to the majority spin. The valence bands are as high at Γ, to within 0.01 eV. Here k is in the reciprocal axes of the conventional cell."]}, "run_times": {"relaxation_and_ground_state": ["The learned potential PET-OMat, first guess at the structure, which DFT may not use (18 atoms): 8 s on 4 vCPUs (AMD EPYC).", "r²SCAN+U single point, 18 runs: from 9 s (36 atoms, 12 k-points, spin-polarised, light settings) to 3.0 min (18 atoms, 24 k-points, light settings) on 16 vCPUs, summing to 13 min.", "r²SCAN+U single point, 9 runs (18 atoms, light settings): from 35 s (32 k-points, spin-polarised) to 64 s (24 k-points) on 4 vCPUs (Intel Xeon), summing to 6.6 min.", "r²SCAN+U search for the lowest filling of the orbitals, 2 runs (18 atoms, 12 k-points, spin-polarised, light settings): 32 to 43 s each on 4 vCPUs (Intel Xeon).", "r²SCAN+U relaxation (18 atoms, 40 k-points, spin-polarised, 12 steps): 3.7 min on 16 vCPUs (Intel Xeon).", "r²SCAN+U single point with band energies, 3 runs (18 atoms, spin-polarised): from 23 s (24 k-points, bands at 16 k-points) to 54 s (168 k-points, bands at 14 k-points) on 16 vCPUs, summing to 1.8 min.", "r²SCAN+U+SOC single point with band energies, 2 runs (18 atoms, 24 k-points): 2.4 min (bands at 16 k-points) and 11 min (with a search for the band edges over many further k-points) on 16 vCPUs (Intel Xeon).", "Together these used 9.2 vCPU-hours."]}}